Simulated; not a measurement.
{"formula": "MgAl2Te4", "space_group": "I-42m", "property": "lattice thermal conductivity", "of": {"temperature_K": 300}, "method": {"name": "the phonons' Boltzmann equation with three-phonon, four-phonon and isotope scattering, and wave-like tunnelling between branches, on forces from r²SCAN+rVV10", "program": "The DFT code, phono3py 4.13 and FourPhonon 1.3, with our own scripts for the force constants", "known_error": "In our test of r²SCAN near 300 K on 44 crystals that are bonded in three dimensions, it lay typically 13% above single crystals' measured values and 50% above polycrystals', and one in ten was off by a factor of 2."}, "notes": ["The crystal is taken as perfectly ordered, and any mixing of its elements on one kind of site, as in a solid solution, would usually lower the conductivity, and greatly if their masses differ widely.", "The conductivity is a mean over directions, for the perfect lattice as it is at 0 K, whether or not that survives to this temperature.", "The force constants were fitted to the forces in 148 randomly displaced supercells, with Born charges found by perturbation theory with r²SCAN.", "The strongest bonds set the cubic forces' share, which says little of a loosely held atom.", "The carriers' medians are weighted by the heat that each mode carries, and that of the free path needn't be the product of the other two. These medians follow whichever modes still carry the heat, so more scattering can raise them.", "The carriers' speed along a direction is only its part that way, and the figures that name no direction are of the mean.", "Branches are counted from the lowest at each wavevector.", "The phonons' mesh has 1,690 wavevectors, and a listed mode's share of the heat is that of all its equivalent wavevectors together. The modes nearest Γ also stand for the longer waves that the mesh misses, so their shares, and those of the lowest frequencies, depend on the mesh.", "Tunnelling between branches is in the conductivity, and is left out of the shares of the heat and of the medians.", "The grains' walls are taken to scatter every phonon. The values by axis within one grain include tunnelling.", "Wavevectors q are in the reciprocal axes of the conventional cell.", "The values leave out spin–orbit coupling.", "The remaining notes are on the crystal's structure and ground state.", "The gap in r²SCAN+rVV10 is typically 20 to 30% too narrow, by our tests.", "With spin–orbit coupling a gap in r²SCAN+rVV10 is usually too narrow, so it needn't be nearer the real one than the gap without."], "caution": "The crystal's structure or ground state is in some doubt; see the notes after the results.", "structure": {"cell": {"a": 5.959, "c": 12.593}, "sites": [["Mg", "2a", 0, 0, 0], ["Al", "4d", 0, 0.5, 0.25], ["Te", "8i", 0.2279, 0.2279, 0.3759]], "relaxed_in": "r²SCAN+rVV10", "starting_structure": "a calculated one from the Alexandria database"}, "values": {"conductivity_W_per_m_K": 7.5, "conductivity_by_axis_W_per_m_K": {"a": 9.2, "b": 9.2, "c": 3.9}, "isotopically_pure_conductivity_W_per_m_K": 7.8, "conductivity_in_100_nm_grains_W_per_m_K": 4.5, "conductivity_by_axis_within_one_100_nm_grain_W_per_m_K": {"a": 5.7, "b": 5.7, "c": 2.0}, "frequency_below_which_heat_is_carried_in_100_nm_grains_cm-1": {"50%": 54, "90%": 91}, "percent_of_heat_by_the_lowest_three_branches_in_100_nm_grains": 54, "lattice_thermal_diffusivity_mm2_per_s": 6.2, "isochoric_heat_capacity_MJ_per_m3_K": 1.21, "heat_carriers": {"median_free_path_nm": 50, "median_speed_km_per_s": 1.7, "median_lifetime_ps": 25, "percent_of_heat_capacity_that_carries_half_the_heat": 3.5}, "heat_carriers_along_the_best_direction": {"median_speed_km_per_s": 1.4, "median_lifetime_ps": 23, "percent_of_heat_capacity_that_carries_half_the_heat": 2.6}, "heat_carriers_along_the_worst_direction": {"median_speed_km_per_s": 1.4, "median_lifetime_ps": 46, "percent_of_heat_capacity_that_carries_half_the_heat": 0.57}, "frequency_below_which_heat_is_carried_cm-1": {"50%": 43, "90%": 81}, "percent_of_heat_by_frequency_cm-1": {"0 to 20": 15, "20 to 40": 30, "40 to 60": 24, "60 to 80": 20, "80 to 100": 6, "100 to 120": 1, "over 120": 4}, "percent_of_heat_by_branch": {"1": 23, "2": 24, "3": 19, "4": 6, "5": 6, "6": 7, "7 to 21": 15}, "modes_that_carry_the_most_heat": [{"branch": 2, "at": "q = (1/13, 0, 0)", "equivalent_wavevectors": 4, "frequency_cm-1": 12, "speed_km_per_s": 2.6, "lifetime_ps": 280, "percent_of_heat": 1.8}, {"branch": 3, "at": "q = (1/13, 0, 0)", "equivalent_wavevectors": 4, "frequency_cm-1": 15, "speed_km_per_s": 3.4, "lifetime_ps": 150, "percent_of_heat": 1.7}, {"branch": 1, "at": "q = (1/13, 0, 0)", "equivalent_wavevectors": 4, "frequency_cm-1": 9, "speed_km_per_s": 2.1, "lifetime_ps": 340, "percent_of_heat": 1.5}, {"branch": 3, "at": "q = (1/13, 0, 1/5)", "equivalent_wavevectors": 8, "frequency_cm-1": 23, "speed_km_per_s": 3.2, "lifetime_ps": 68, "percent_of_heat": 1.4}, {"branch": 1, "at": "q = (1/13, 0, 1/5)", "equivalent_wavevectors": 8, "frequency_cm-1": 11, "speed_km_per_s": 1.7, "lifetime_ps": 240, "percent_of_heat": 1.3}, {"branch": 1, "at": "q = (2/13, 1/13, 0)", "equivalent_wavevectors": 8, "frequency_cm-1": 16, "speed_km_per_s": 3.0, "lifetime_ps": 98, "percent_of_heat": 1.3}, {"branch": 2, "at": "q = (1/13, 0, 1/5)", "equivalent_wavevectors": 8, "frequency_cm-1": 17, "speed_km_per_s": 2.5, "lifetime_ps": 100, "percent_of_heat": 1.3}, {"branch": 3, "at": "q = (1/13, 1/13, 1/5)", "equivalent_wavevectors": 8, "frequency_cm-1": 31, "speed_km_per_s": 3.7, "lifetime_ps": 48, "percent_of_heat": 1.1}], "heat_capacity_weighted_anharmonic_linewidth_percent_of_frequency": 0.63, "cubic_forces_at_classical_thermal_displacements_percent_of_harmonic": 19, "four_phonon_percent_of_heat_carrying_phonons_scattering": 10, "tunnelling_percent_of_conductivity": 1}, "ground_state": {"method": "r²SCAN+rVV10", "program": "dft", "energy_above_hull_meV_per_atom": 17, "magnetic_order": "none"}, "notes_on_the_results": {"notes": ["The conductivity would be 12% higher without four-phonon scattering, and 4% lower in the relaxation-time approximation.", "Our own correction for the longest sound waves, which phono3py's mesh samples poorly, gives 6% of the conductivity.", "By the fitted force constants, the lowest optical mode at Γ is 64 cm⁻¹, moving the atoms mostly perpendicular to c, with 88% of its kinetic energy on Te; and the lowest mode of the waves that double the cell, at q = (1/2, 1/2, 0), is 38 cm⁻¹, with 85% of its kinetic energy on Te. Under 40 cm⁻¹ the fit can be off by tens of cm⁻¹, and can hide a weak instability. A mode can be low because its atoms are heavy, so these shares needn't show which atom is held most loosely.", "A separate calculation of its harmonic spectrum, by frozen waves, found no imaginary mode at its own wavevectors.", "The remaining notes are on the crystal's structure and ground state.", "The crystal lies 17 meV per atom above another structure of this formula, one built by analogy with a form of ZnAl₂Te₄, in space group I-4."]}, "run_times": {"this_property": ["Drawing of randomly displaced supercells: 1 s on 4 vCPUs (Intel Xeon).", "r²SCAN+rVV10 single point, 120 runs: from 6 s (35 atoms, 6 k-points) to 25 s (35 atoms, 9 k-points) on 16 vCPUs (Intel Xeon), summing to 23 min.", "r²SCAN+rVV10 single point, 32 runs (21 atoms): from 14 s (9 k-points) to 24 s (12 k-points) on 4 vCPUs (Intel Xeon), summing to 10 min.", "r²SCAN DFPT permittivity and Born charges with their ground state (7 atoms, 75 k-points, further k-points of its own for the field's response): 67 s on 4 vCPUs (Intel Xeon).", "phono3py and FourPhonon, phonon Boltzmann transport with three-phonon scattering and randomly sampled four-phonon processes, after a fit of force constants to given forces (7 atoms, 1,690 three-phonon q-points): 4.3 min on 16 vCPUs (Intel Xeon).", "Together these used 8.1 vCPU-hours."]}}